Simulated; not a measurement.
{"material": "amorphous B₆₈H₂₇N₅ at 1.881 g/cm³", "nominal_atomic_percent": {"B": 68.0, "H": 27.0, "N": 5.0}, "how_its_cells_were_made": "Learned potentials (NEPs) cooled 6 melts of about 122 atoms (starting temperature 2300 to 2600 K) at 4.9 to 21 K/ps, at the stated density. Of several coolings of each, the amorphous one of lowest energy was annealed by the learned potential PET-MAD. The amorphous ones were 6 from NEP89. VASP, in r²SCAN+rVV10 without spin, then relaxed each glass's atoms at 0 K. Springs hindered gas molecules from forming while it was hot. The density is an input. So fast a quench leaves far more dangling bonds than a real film has, and the composition may really crystallise or unmix.", "caution": "Some of these results are doubtful; see the notes after them.", "remarks": ["The cells together hold free molecules, which a real film might lose: 1 H3N."], "cell": "Number 2 of 5. One cell's values scatter about the glass's.", "atoms_in_the_cell": {"B": 83, "H": 33, "N": 6}, "structure": {"method": "A learned potential's quench, last relaxed in r²SCAN+rVV10 by our DFT code.", "cubic_cell_side_angstrom": 9.639, "positions_angstrom": {"B": [[3.77, 9.45, 4.37], [3.65, 4.97, 0.57], [1.23, 4.7, 2.47], [1.35, 2.33, 0.38], [3.16, 3.83, 1.65], [2.53, 0.92, 0.22], [3.43, 7.54, 1.49], [4.88, 4.51, 1.69], [7.22, 1.72, 3.23], [6.73, 7.66, 1.64], [0.47, 2.09, 6.92], [3.42, 9.39, 1.49], [6.21, 3.96, 0.73], [5.65, 2.21, 0.86], [2.35, 8.52, 3.92], [7.8, 8.1, 2.87], [0.59, 0.79, 0.53], [8.27, 3.39, 3.31], [8.34, 2.45, 1.88], [4.41, 6.94, 2.92], [4.02, 5.84, 8.94], [3.9, 7.53, 9.23], [7.86, 4.14, 1.57], [0.73, 0.25, 2.2], [0.01, 3.39, 4.37], [0.38, 8.33, 4.57], [9.07, 8.38, 6.04], [7.06, 5.17, 3.55], [1.03, 6.24, 2.76], [7.51, 0.2, 0.36], [2.83, 2.19, 1.48], [6.73, 8.29, 4.29], [9.1, 6.91, 5.04], [9.27, 9.08, 3.2], [9.14, 0.18, 4.87], [0.23, 1.71, 5.23], [1.7, 2.53, 4.32], [2.29, 5.26, 5.37], [2.8, 6.4, 0.28], [2.55, 7.06, 2.94], [7.58, 9.22, 5.54], [4.3, 4.02, 3.33], [2.09, 2.99, 7.15], [5.44, 2.62, 3.96], [3.07, 2.56, 5.58], [0.38, 3.83, 7.22], [3.2, 4.15, 6.26], [5.11, 8.41, 3.75], [5.44, 6.71, 8.85], [0.46, 4.72, 5.63], [3.68, 7.58, 4.35], [4.76, 2.17, 5.49], [1.56, 3.16, 1.9], [5.58, 1.49, 2.47], [4.59, 0.2, 2.79], [2.82, 0.35, 3.04], [3.05, 6.73, 5.6], [7.74, 6.7, 4.01], [7.02, 1.35, 1.46], [7.56, 7.46, 5.64], [5.67, 4.42, 4.37], [3.45, 0.76, 5.8], [7.72, 0.12, 3.85], [1.66, 9.15, 0.79], [5.32, 5.11, 9.62], [2.97, 3.95, 4.46], [4.51, 2.76, 2.07], [4.92, 8.34, 1.88], [2.15, 8.59, 2.25], [6.73, 6.49, 0.42], [5.83, 8.04, 0.25], [7.26, 2.74, 0.42], [1.76, 1.7, 2.87], [5.31, 5.5, 3.02], [7.04, 3.41, 4.43], [6.7, 3.17, 7.2], [1.72, 4.76, 6.94], [9.36, 7.22, 3.35], [6.52, 5.31, 1.81], [1.34, 4.37, 4.13], [0.31, 1.94, 1.77], [1.79, 1.65, 5.93], [9.05, 3.05, 5.96]], "H": [[6.98, 0.2, 6.38], [9.1, 8.76, 0.33], [9.14, 9.35, 8.53], [7.06, 6.86, 6.53], [1.05, 8.46, 7.41], [5.02, 1.8, 9.58], [8.44, 3.11, 8.39], [1.82, 5.57, 7.78], [7.45, 1.92, 5.75], [5.39, 4.77, 5.47], [1.38, 8.27, 0.06], [8.74, 4.77, 1.08], [5.71, 1.28, 7.14], [7.0, 8.7, 8.33], [3.59, 8.45, 8.55], [2.95, 7.24, 6.68], [2.68, 2.69, 8.12], [9.45, 4.29, 8.16], [2.15, 0.42, 6.07], [9.53, 7.42, 7.84], [1.11, 3.12, 9.21], [7.77, 6.34, 9.48], [3.83, 0.46, 6.9], [7.83, 1.64, 8.27], [1.58, 8.45, 4.96], [4.16, 4.52, 6.86], [3.0, 0.89, 8.77], [6.42, 4.31, 7.4], [5.82, 6.88, 7.74], [4.7, 2.44, 7.6], [1.62, 6.34, 0.13], [0.12, 1.35, 7.76], [9.38, 5.81, 5.75]], "N": [[8.98, 0.06, 9.55], [5.44, 2.24, 6.92], [7.56, 2.6, 8.5], [7.54, 2.94, 5.9], [6.61, 9.11, 9.18], [0.04, 8.32, 7.4]]}}, "density": {"method": "It's an input.", "g_per_cm3": 1.88}, "pressure": {"method": "The static pressure at that density, in r²SCAN+rVV10 by our DFT code.", "known_error": "It was within 1.5 GPa of VASP's in 19 films. It depends on the quench, and isn't a prediction of a deposited film's stress.", "gpa": 2.6}, "thermal_conductivity": {"method": "Calculated by the harmonic theory of Allen and Feldman, in r²SCAN+rVV10 without spin, by our plane-wave PAW DFT code. That relaxed the cell's atoms again at its volume, to 0.003 eV/Å, and found its force constants by perturbation theory, at 500 eV and the k-point (¼, ¼, ¼). They were interpolated to 4×4×4 wavevectors. The long-ranged forces of the Born charges are left out in this cell, and the levels there are smeared by 0.05 eV. A mode's diffusivity sums its couplings to the others by the heat flux, and we gave that sum's delta function a Gaussian's standard deviation of 2.1 meV, which is four spacings of the lower half of the modes. The modes have Bose–Einstein statistics, and the structure is frozen at every temperature. Anharmonicity, the long free paths of sound waves, any electrons' heat and a film's interfaces are left out.", "known_error": "It failed its check, and can read far too low. For 17 films of silicon nitride, silicon and carbon at room temperature, it gave a median 0.7 of the measured value, and 0.4 to 1.0 for eight in ten. It told them apart no better than one constant does. Hydrogenated silicon came out at a third of the measured value, and a bulk diamond-like carbon at under a tenth. Three carbon films read 0.8 to 1.5 at room temperature, and 0.4 to 0.9 at 100 K.", "cautions": ["Some of these results are doubtful; see the notes after them."], "at_300_k_w_per_m_k": 0.917, "along_x_y_and_z_at_300_k_w_per_m_k": [1.21, 0.925, 0.621], "by_temperature_w_per_m_k": {"100 K": 0.329, "150 K": 0.517, "200 K": 0.679, "250 K": 0.812, "300 K": 0.917, "400 K": 1.06, "500 K": 1.15, "600 K": 1.21}, "notes_on_the_results": {"cautions": ["In this cell, halving or doubling the Gaussian changes the value at 100 K by 26%.", "Its response to a field was very uneven, or off by over 10% by the program's estimate, so it was run again without the field."]}}, "notes_on_the_results": {"caution": ["Some or all of this glass's cells have partly unmixed, into domains about as wide as a cell. So the values can depend on the cell's size, and needn't be a uniform glass's."], "remarks": ["One melt gave no relaxation. The relaxation stalled."]}, "run_times": ["r²SCAN+rVV10 relaxation, perturbation theory with a field and Allen–Feldman sums in our DFT code (122 atoms): 464 s on 16 vCPUs (AMD EPYC).", "r²SCAN+rVV10 relaxation, perturbation theory and Allen–Feldman sums in our DFT code (122 atoms): 351 s on 16 vCPUs (AMD EPYC)."]}